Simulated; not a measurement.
{"formula": "BaTi12S16", "space_group": "Cm", "property": "relaxed structure and formation energy", "method": {"name": "r²SCAN", "program": "dft", "known_error": "On compounds other than oxides and halides in our tests, it missed measured formation enthalpies by 0.06 eV per atom and volumes by 1.6% on average. Its competing phases and elements may have used any of our builds. Put on one zero, their energies agreed within 0.13 meV per atom in nine of ten, but about one magnetic run in fifty ended in another state."}, "notes": ["A learned potential took the relaxation's first steps, and DFT finished it. No distortion of lower symmetry was looked for, except any that an order of spins or orbitals brings, so the crystal may be unstable against one.", "The hull is built from a list of measured and predicted phases of these elements, in the same method. Most of those were relaxed by a learned potential and then loosely by DFT, which in a few left the potential's cell as it was.", "In our tests the cohesive energies of 22 transition metals missed by 0.4 eV per atom on average, and a compound carries its elements' errors in proportion.", "The states at the Fermi level are averaged over about 0.1 eV.", "A label such as Ti1 counts that element's sites, in the structure's order.", "The formation energy is relative to bcc Ba, ω-Ti (lower in r²SCAN than its usual form) and orthorhombic S₈.", "Our list of phases has no other structure of this formula, so none was compared."], "values": {"formation_energy_eV_per_atom": -1.732, "energy_above_hull_meV_per_atom": 0, "cohesive_energy_eV_per_atom": 5.37, "band_gap_eV": 0.0, "states_at_fermi_level_per_eV_per_atom": 0.46, "unenhanced_sommerfeld_coefficient_mJ_per_K2_per_mol_of_atoms": 1.09, "density_g_per_cm3": 3.83, "volume_Å3_per_atom": 18.29, "magnetic_order": "none", "dimensions_of_bonding": 3, "is_polar": true, "nearest_neighbours_Å": {"Ti–S": 2.42, "Ba–S": 3.19}, "neighbours": {"Ba": "9 S (3 at 3.19, 2 at 3.56 and 4 at 3.57 Å)", "Ti1, Ti2, Ti3, Ti4, Ti5, Ti6, Ti7, Ti8 and Ti9": "6 S at 2.42 to 2.53 Å and 4 Ti at 3.08 to 3.18 Å [TiS₆ octahedron, angles 82 to 100°]", "S1, S2, S7, S10, S11 and S12": "4 Ti at 2.42 to 2.53 Å and 1 Ba at 3.19 to 3.57 Å", "S3, S5 and S6": "4 Ti at 2.42 to 2.50 Å", "S4, S8 and S9": "6 Ti at 2.46 to 2.48 Å"}, "lowest_mixture_of_other_formulas": [{"formula": "Ti3S4", "space_group": "P6_3/m", "share_of_atoms": 0.603, "formation_energy_eV_per_atom": -1.663, "structure_is_by_analogy": true}, {"formula": "TiS", "space_group": "P-6m2", "share_of_atoms": 0.276, "formation_energy_eV_per_atom": -1.651, "structure_is_from": "the Materials Project"}, {"formula": "Ba2TiS4", "space_group": "Pnma", "share_of_atoms": 0.121, "formation_energy_eV_per_atom": -2.123, "structure_is_from": "the Materials Project"}], "energy_above_that_mixture_meV_per_atom": -17}, "structure": {"cell": {"a": 18.901, "b": 6.858, "c": 9.451, "beta": 120}, "sites": [["Ba", "2a", -0.0004, 0, 0], ["Ti", "2a", 0.0673, 0, 0.4877], ["Ti", "2a", 0.1771, 0, 0.8644], ["Ti", "2a", 0.2565, 0, 0.6482], ["Ti", "2a", 0.5676, 0, 0.4862], ["Ti", "2a", 0.675, 0, 0.8628], ["Ti", "2a", 0.7552, 0, 0.6446], ["Ti", "4b", 0.2452, 0.2527, 0.3551], ["Ti", "4b", 0.3216, 0.247, 0.1335], ["Ti", "4b", 0.4323, 0.2482, 0.5079], ["S", "2a", 0.0239, 0, 0.6892], ["S", "2a", 0.1553, 0, 0.3585], ["S", "2a", 0.3218, 0, 0.9515], ["S", "2a", 0.3327, 0, 0.3326], ["S", "2a", 0.5235, 0, 0.6887], ["S", "2a", 0.6541, 0, 0.3552], ["S", "2a", 0.8198, 0, 0.9504], ["S", "2a", 0.8334, 0, 0.3317], ["S", "4b", 0.1664, 0.25, 0.6656], ["S", "4b", 0.1758, 0.2495, 0.0467], ["S", "4b", 0.3475, 0.2506, 0.6465], ["S", "4b", 0.4758, 0.2502, 0.3034]], "relaxed_in": "r²SCAN", "before_relaxation": {"source": "a guess, made by putting other elements into another crystal's structure, and relaxing or resizing it with learned potentials", "space_group": "Cm", "cell": {"a": 18.85, "b": 6.839, "c": 9.429, "beta": 120}, "sites": [["Ba", "2a", 0, 0, 0], ["Ti", "2a", 0.0653, 0, 0.4873], ["Ti", "2a", 0.1785, 0, 0.8686], ["Ti", "2a", 0.2565, 0, 0.6447], ["Ti", "2a", 0.5655, 0, 0.4856], ["Ti", "2a", 0.6769, 0, 0.8671], ["Ti", "2a", 0.7553, 0, 0.6415], ["Ti", "4b", 0.2456, 0.2526, 0.3602], ["Ti", "4b", 0.3192, 0.2478, 0.1303], ["Ti", "4b", 0.434, 0.2491, 0.5068], ["S", "2a", 0.0239, 0, 0.6917], ["S", "2a", 0.1539, 0, 0.3566], ["S", "2a", 0.3231, 0, 0.9515], ["S", "2a", 0.3327, 0, 0.3329], ["S", "2a", 0.5235, 0, 0.6919], ["S", "2a", 0.6523, 0, 0.3524], ["S", "2a", 0.821, 0, 0.9502], ["S", "2a", 0.8331, 0, 0.3319], ["S", "4b", 0.1663, 0.2498, 0.666], ["S", "4b", 0.1736, 0.2498, 0.0474], ["S", "4b", 0.3498, 0.2502, 0.6511], ["S", "4b", 0.4755, 0.2501, 0.2987]]}}, "notes_on_the_results": {"notes": ["Through its 9 S, Ba shares faces with 3 Ti, edges with 6 Ti, and corners with 15 Ti. Through its 6 S, each Ti shares faces with 0 to 1 Ba and 2 Ti, edges with 0 to 1 Ba and 4 Ti, and corners with 0 to 3 Ba and 8 Ti (Ti–S–Ti 129 to 138°).", "The relaxed crystal is itself among the listed phases, one built by analogy with a form of BaV₁₂S₁₆.", "No lower state came from starting with parallel or opposed spins. The first, coarse run had moments, which died in the relaxation."]}, "run_times": {"relaxation_and_ground_state": ["The learned potential PET-MAD, first guess at the structure, which DFT may not use (29 atoms): 27 s on 4 vCPUs (AMD EPYC).", "r²SCAN single point, 16 runs: from 13 s (29 atoms, 72 k-points, light settings) to 88 s (29 atoms, 24 k-points, spin-polarised) on 16 vCPUs (AMD EPYC), summing to 13 min.", "r²SCAN relaxation, 2 runs (29 atoms, 80 k-points, spin-polarised): 2.2 min (5 steps) and 3.3 min (11 steps) on 16 vCPUs (AMD EPYC).", "r²SCAN single point with band energies (29 atoms, 96 k-points, bands at 112 k-points): 46 s on 16 vCPUs (AMD EPYC).", "Together these used 5.2 vCPU-hours."]}}